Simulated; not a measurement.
{"formula": "Ti4C2BiS", "space_group": "P-6m2", "property": "optical response and colour of a metal", "method": {"name": "r²SCAN", "program": "dft", "known_error": "In our tests on 21 metals, its reflectance near 633 nm missed the measured one by 4 percentage points in the median, but by 19 to 28 in copper, TiN and AuAl₂, and in an earlier test by 38 in VN."}, "notes": ["The spectrum is that of independent particles, without local fields or spin–orbit coupling. The free electrons' damping isn't calculated, but taken as 0.1 eV. The transitions between bands are smeared by 0.1 eV, and their lifetimes, which would smooth peaks and dips, are left out.", "A reflectance is a flat surface's at normal incidence, and the colour is that of its mirror reflection in daylight. They and ε are means over polarisations. The film is free-standing and has that mean ε, and the sunlight is AM1.5G. The sphere is far smaller than the wavelength, and a value for a range is a mean over photon energy.", "The lowest plasmon is taken as the first energy at which ε₁ rises through zero with an ε₂ under 2, or under 5 if that zero is sharp. The strongest peak of energy loss can lie far higher. Over 8 eV ε₁ often grazes zero, so the plasmon can be many eV wide, and another zero could have counted. Its energy hasn't been tested against measurement."], "values": {"unscreened_plasma_energy_of_free_electrons_eV": 4.13, "least_unscreened_plasma_energy_over_polarisations_eV": 2.27, "polarisation_of_plasmon_and_onset": "across c", "lowest_plasmon_eV": 19.94, "interband_onset_eV": null, "reflectance_percent": {"450 nm": 41, "550 nm": 52, "633 nm": 53, "650 nm": 54}, "permittivity_at_633_nm": {"ε1": -1.1, "ε2": 18}, "interband_ε2": {"0.5 eV": 51, "0.75 eV": 42, "1 eV": 36, "1.25 eV": 25, "1.5 eV": 22, "2 eV": 17, "3 eV": 12, "5 eV": 13}, "plasmonic_quality_−ε1/ε2_at_633_nm": 0.06, "colour_CIELAB": {"L*": 76, "a*": -1, "b*": 9, "C*": 9}, "sunlight_absorbed_by_an_opaque_piece_percent": 44, "daylight_through_a_10_nm_film_percent": 29, "width_of_hyperbolic_range_eV": 0.0, "absorption_of_a_small_sphere_in_water_um2_per_um3": {"400 to 700 nm": 17, "700 to 1350 nm": 5.4}, "mean_interband_ε2_from_800_to_2500_nm": 34}, "structure": {"cell": {"a": 3.241, "c": 12.457}, "sites": [["Ti", "2g", 0, 0, 0.3645], ["Ti", "2h", "1/3", "2/3", 0.1913], ["C", "2i", "2/3", "1/3", 0.2746], ["Bi", "1a", 0, 0, 0], ["S", "1d", "1/3", "2/3", 0.5]], "relaxed_in": "r²SCAN", "starting_structure": "a calculated one from the Open Quantum Materials Database"}, "ground_state": {"method": "r²SCAN", "program": "dft", "energy_above_hull_meV_per_atom": 35, "magnetic_order": "none"}, "notes_on_the_results": {"notes": ["The free electrons' plasma energy is 4.13 eV (4.8 across c and 2.3 along c). The plasmon is given for light polarised across c, where the crystal conducts best. That polarisation's ε₁ first rises through zero at 2.76 eV, but with an ε₂ of 11 that is too damped to count as a plasmon. The lowest zero that is sharp, or has little loss, is the plasmon at 19.94 eV.", "Up to 8 eV, the mean ε₂ of the transitions between bands has a local peak of 14 at 4.2 eV. For light polarised across c, the ε₂ of the transitions between bands is already over 1 at 0.3 eV, the lowest energy that is looked at, so no onset is given. A clear window, in which it stays under 1 just above the plasmon, is looked for only where the plasmon lies under 5 eV.", "At 633 nm, by axis, ε is −2.0 + 18i across c and 0.91 + 17i along c. Depending on the polarisation, it reflects 54% across c and 50% along c, a contrast of 4 points.", "The absorption of a small sphere of it in water has no strong, clear peak between 0.5 and 5 eV, but rises to 40 μm² per μm³ by 5 eV. The sphere's plasmon needs ε₁ near −3.5 and a small ε₂.", "From 0.41 eV to 2.76 eV, ε₁ is negative for one polarisation and positive for another, and that is the widest of several such stretches. But to count as hyperbolic it has to be larger in size than ε₂ in both, and no such range is 0.05 eV wide. Within that stretch it comes nearest at 1.31 eV, where ε is −11 + 27i across c and 8.8 + 21i along c."]}, "run_times": {"this_property": ["r²SCAN single point with independent-particle optics (8 atoms, 676 k-points, 96 bands, k·p interpolation between the k-points): 76 s on 4 vCPUs (AMD EPYC)."]}}